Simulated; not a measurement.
{"formula": "RhPtSb6", "space_group": "C2/m", "property": "electric field gradients and quadrupole couplings", "method": {"name": "r²SCAN+rVV10", "program": "dft", "known_error": "These runs use's own PAW data, which differ from the ground state's."}, "notes": ["The gradients are for atoms at rest. Vzz is the tensor's principal value of largest size. A coupling is the size of eQVzz/h, for the isotope's tabulated quadrupole moment Q (Stone, IAEA, INDC(NDS)-0833, 2021). A site's number counts its element's sites in the structure's order.", "Spin–orbit coupling is left out, which can move the gradients at and beside Pt and Sb. In our tests it moved some heavy elements' by next to nothing, and Bi's in Bi₂Se₃ by over half.", "We haven't compared a gradient at Pt with measurement, so the known error doesn't cover it."], "caution": "Some of these results are doubtful; see the notes after them.", "values": {"sites": {"Rh": {"Vzz_1e21_V_per_m2": -2.21, "asymmetry": 0.27}, "Pt": {"Vzz_1e21_V_per_m2": -3.35, "asymmetry": 0.16, "Vzz_axis": "at 55° to its shortest bond (to Sb)"}, "Sb1": {"Vzz_1e21_V_per_m2": 6.57, "asymmetry": 0.97, "isotope": "121Sb", "quadrupole_coupling_size_MHz": 86.3, "highest_NQR_line_MHz": 22.9}, "Sb2": {"Vzz_1e21_V_per_m2": -18.3, "asymmetry": 0.72, "isotope": "121Sb", "quadrupole_coupling_size_MHz": 240, "highest_NQR_line_MHz": 66.5}, "Sb3": {"Vzz_1e21_V_per_m2": -13.7, "asymmetry": 0.64, "isotope": "121Sb", "quadrupole_coupling_size_MHz": 180, "highest_NQR_line_MHz": 50.5}, "Sb4": {"Vzz_1e21_V_per_m2": -13.6, "asymmetry": 0.66, "isotope": "121Sb", "quadrupole_coupling_size_MHz": 178, "highest_NQR_line_MHz": 49.9}}}, "structure": {"cell": {"a": 13.237, "b": 9.375, "c": 9.369, "beta": 134.94}, "sites": [["Rh", "4e", 0.25, 0.25, 0], ["Pt", "4f", 0.25, 0.25, 0.5], ["Sb", "4i", 0.1544, 0, 0.3072], ["Sb", "4i", 0.1629, 0, 0.0086], ["Sb", "8j", 0.0034, 0.3463, 0.8448], ["Sb", "8j", 0.1536, 0.1587, 0.6571]], "relaxed_in": "r²SCAN+rVV10", "starting_structure": "a calculated one from the Alexandria database"}, "ground_state": {"method": "r²SCAN+rVV10", "program": "dft", "energy_above_hull_meV_per_atom": 58, "magnetic_order": "none"}, "notes_on_the_results": {"notes": ["By Löwdin's projections in the DFT code, Pt's d orbitals hold 8.98 electrons, and dxy + dx²−y² − (dxz + dyz)/2 − dz² is −0.06, with z along the axis of Vzz. These counts move charge from anions to cations, so they compare only between sites with like neighbours, and to about 0.03 electron. A positive imbalance makes Vzz more positive, but uneven p orbitals, which aren't counted, often outweigh it.", "The gradient at Pt is what is left of large parts that cancel.", "At Rh, Sb1, Sb2, Sb3 and Sb4, a coarser mesh of k-points may change the gradient by up to a quarter, or by 0.04 × 10²¹ V/m² where it is small.", "Where the asymmetry is near 1, Vzz's sign and axis say little."]}, "run_times": {"this_property": ["r²SCAN+rVV10 single point with electric field gradients (16 atoms, 500 k-points): 53 s on 16 vCPUs (Intel Xeon).", "r²SCAN+rVV10 single point with electric field gradients on a coarser k-mesh as a check (16 atoms, 6×6×6 k-mesh): 2.0 min on 4 vCPUs (Intel Xeon).", "r²SCAN+rVV10 single point (16 atoms, 6×6×6 k-mesh): 32 s on 16 vCPUs (AMD EPYC).", "Together these used 31 vCPU-minutes."]}}